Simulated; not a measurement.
{"formula": "Ca5MnP4", "space_group": "Cm", "property": "orbital make-up of the electronic states", "method": {"name": "r²SCAN, with Löwdin's projections of the states", "program": "our DFT code", "known_error": "In our tests on 61 crystals, our DFT code and VASP agreed within 0.05 eV on a centre and 1 point on a share nine times in ten, but another choice of orbitals often changes a share by 10 to 60% of itself, and typically moves a centre by 0.1 eV, or by 0.3 for an early metal's d and 0.7 for a metal's p."}, "notes": ["Our DFT code projects the states on free atoms' orbitals, made orthogonal by Löwdin's method, and our own script averages over energy, so counts and shares are approximate.", "A shell's centre is the mean energy of the middle 80% of its filled states, over all its element's atoms, and its marks are the means around their 10% and 90% points. Its count includes its share of the bonds, so a formally empty shell has one too.", "Energies are from the valence-band top, and states are counted down to −12 eV, or −17 for P 3p. A shell may have gaps between its marks, so its centre is a mean and needn't be a level. Weight in a distant band can pull a mark far out, and the centre too.", "The shares of the highest filled and the lowest empty state are means over any states that are degenerate with them. Those within 0.3 eV can differ, since a flatter band nearby can outweigh that state.", "The rest of the states lies in shells that aren't named, such as most elements' outer s, or in no orbital, as between the atoms. Most metals' empty p shells aren't projected on, so their neighbours' counts and shares take in part of that weight.", "The empty d shell of Ca is projected on for the shares, and not for the counts.", "The d shell of Ca is wide enough to take in part of the neighbours' states, so its weight in the filled states can be too high.", "The remaining notes are on the crystal's structure and ground state.", "r²SCAN can choose the wrong magnetic order, or give one to a crystal that really has none."], "caution": "The crystal's structure or ground state is in some doubt; see the notes after the results.", "structure": {"cell": {"a": 16.549, "b": 4.073, "c": 7.19, "beta": 91.89}, "sites": [["Ca", "2a", 0, 0, 0], ["Ca", "2a", 0.0644, 0, 0.4855], ["Ca", "2a", 0.2062, 0, 0.943], ["Ca", "2a", 0.387, 0, 0.6375], ["Ca", "2a", 0.8401, 0, 0.2471], ["Mn", "2a", 0.7167, 0, 0.5913], ["P", "2a", 0.2317, 0, 0.3942], ["P", "2a", 0.467, 0, 0.2864], ["P", "2a", 0.5892, 0, 0.7851], ["P", "2a", 0.8244, 0, 0.8499]], "relaxed_in": "r²SCAN", "starting_structure": "a calculated one from the Open Quantum Materials Database"}, "values": {"filled_shells": {"Mn 3d": {"electrons_per_atom": 5.5, "centre_eV": -2.68, "lower_mark_eV": -3.4, "upper_mark_eV": -0.7}, "P 3p": {"electrons_per_atom": 4.9, "centre_eV": -1.48, "lower_mark_eV": -3.1, "upper_mark_eV": -0.3}}, "shares_within_0.3_eV_of_the_valence_band_top_percent": {"P 3p": 68, "Ca 3d": 18, "Mn 3d": 10, "the rest": 4}, "shares_within_0.3_eV_of_the_conduction_band_bottom_percent": {"Ca 3d": 54, "Mn 3d": 21, "P 3p": 5, "the rest": 20}, "shares_of_the_highest_filled_state_percent": {"P 3p": 75, "Ca 3d": 14, "Mn 3d": 9, "the rest": 3}, "shares_of_the_lowest_empty_state_percent": {"Ca 3d": 61, "Mn 3d": 18, "P 3p": 4, "the rest": 16}}, "ground_state": {"method": "r²SCAN", "program": "our DFT code", "energy_above_hull_meV_per_atom": 39, "magnetic_order": "antiferromagnetic"}, "notes_on_the_results": {"notes": ["The remaining notes are on the crystal's structure and ground state.", "Without a U, the gap in r²SCAN of a compound with moments on an open d shell can be several times too narrow."]}, "run_times": {"this_property": ["Our DFT code, r²SCAN single point with density of states, 2 runs (20 atoms, 48 k-points, 392-point k-mesh for the density of states, spin-polarised): 2.6 to 2.8 min each on 16 vCPUs (AMD EPYC).", "Of these, the runs added for the analysis of the shells (methods run: r²SCAN) used 42 vCPU-minutes.", "Of these, the runs added for the analysis of the band edges (methods run: r²SCAN) used 45 vCPU-minutes.", "A calculation may also rest on runs that weren't added for it."]}}